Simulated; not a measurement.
{"formula": "Sr2CoRuO6", "space_group": "C2/m", "property": "refractive index and optical absorption", "method": {"name": "r²SCAN+U by independent particles, moved to HSE06's gap, without excitons, local fields, phonons or spin–orbit coupling", "program": "dft", "known_error": "We have no test on magnets, and in our tests on 54 other crystals with direct gaps over 1.2 eV, it missed the refractive index measured below the gap by 3% on average."}, "notes": ["The onsets share the error of HSE06's gap. In our tests on 44 magnetic insulators of 3d metals, HSE06 missed the measured gap, mostly an edge of absorption, by 0.7 eV on average, and was usually too wide.", "The remaining notes are on the crystal's structure and ground state.", "r²SCAN+U can choose the wrong magnetic order, or give one to a crystal that really has none.", "With a U, an order of the d orbitals can distort a crystal far more than it really does."], "caution": "Some of these results are doubtful; see the notes after them.", "structure": {"cell": {"a": 7.903, "b": 8.01, "c": 5.456, "beta": 136.12}, "sites": [["Sr", "4h", 0, 0.2493, 0.5], ["Co", "2a", 0, 0, 0], ["Ru", "2b", 0, 0.5, 0], ["O", "4g", 0, 0.2575, 0], ["O", "4i", 0.2135, 0, 0.4904], ["O", "4i", 0.2884, 0, 0.0636]], "relaxed_in": "r²SCAN+U (U = 2.3 eV on Co)", "starting_structure": "a calculated one from the Alexandria database"}, "values": {"refractive_index_at_long_wavelengths": 2.58, "electronic_permittivity": 6.64, "refractive_index_at_589_nm": 2.99, "refractive_index_at_589_nm_by_polarisation": {"along b": 2.67, "at 3° from a": 2.69, "nearly perpendicular to the ab plane": 3.52}, "birefringence_at_long_wavelengths": 0.359, "birefringence_at_589_nm": 0.849, "abbe_number": null, "onset_of_direct_absorption_at_1_per_μm_eV": 2.43, "onset_above_band_gap_eV": 0.27, "onset_of_direct_absorption_at_10_per_μm_eV": 2.49, "direct_absorption_at_589_nm_per_μm": 0, "efficiency_of_an_ideal_solar_cell_0.5_μm_thick_by_direct_absorption_percent": 12.8}, "ground_state": {"method": "r²SCAN+U", "program": "dft", "energy_above_hull_meV_per_atom": 0, "magnetic_order": "antiferromagnetic", "kind_of_order_is_decided_in_this_method": false}, "notes_on_the_results": {"notes": ["Every transition is moved up by 1.46 eV, which makes the least direct gap 2.17 eV, as in HSE06. That is also its band gap, to within 0.02 eV.", "The transition across r²SCAN+U's least direct gap is forbidden or nearly so: its Kane energy 2|p|²/m is under 0.01 eV. No transition at that point up to 3.0 eV higher has a mean Kane energy of 1 eV.", "Some polarisation reaches 1 per μm at 2.42 eV, and at 2.66 eV all of them do, a spread of 0.24 eV. The first polarisation lies nearly perpendicular to the ab plane and the last along a, 87° apart.", "Up to 9 eV, the mean ε₂, smoothed, has peaks of 7.3 at 2.7 eV, 5.4 at 3.3 eV, 9.5 at 4.2 eV and 5.4 at 6.6 eV.", "The mean index rises by 0.9208 from 656 to 486 nm, for an Abbe number of 2.2, which doesn't count, since the crystal absorbs at or near those wavelengths.", "Sunlight (AM1.5G) offers 11.4 mA/cm² above the band gap of 2.16 eV, of which a film 500 nm thick on a mirror, with no reflection at its front, absorbs 7.5. With only the radiative loss of a perfect absorber with that gap, a film's efficiency would be 12.8%. That is as uncertain as the absorption near the edge.", "The shift exceeds the gap that it corrects, so the strength of the absorption near the edge is uncertain. Where that absorption is strong, the index is uncertain too, even at long wavelengths. In a magnet one shift for all transitions is crude, and those within an ion's own shell, which colour many such crystals, are missing.", "HSE06 can hold up moments and open a false gap in a compound of a 4d or 5d metal that is really a metal, as many ruthenates and molybdates are.", "The remaining notes are on the crystal's structure and ground state.", "Against the structure on which the magnetic orders were first compared, the lowest one's relaxation strains the crystal by up to 3.3% and shifts atoms by up to 0.18 Å.", "The crystal has moments on Ru, which has no U, and in our tests on such compounds the gap in r²SCAN+U was typically a third of HSE06's.", "The ground state leaves out spin–orbit coupling, which is strong on Ru, and can change or remove the moments, and with them the order and any gap."]}, "run_times": {"this_property": ["HSE06 single point with band energies (20 atoms, 36 k-points, bands at 8 k-points, spin-polarised): 62 s on 16 vCPUs (AMD EPYC).", "r²SCAN+U single point with independent-particle optics, 2 runs (20 atoms, 192 k-points, spin-polarised): 94 s (1 k-point for the optics, 66 empty bands) and 27 min (95 empty bands) on 16 vCPUs (AMD EPYC).", "Together these used 7.9 vCPU-hours."]}}